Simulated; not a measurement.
{"formula": "CoPd6Cu", "space_group": "C2/m", "property": "magnetic ground state among collinear orders", "method": {"name": "r²SCAN", "program": "dft", "known_error": "On metals of V to Ni other than oxides and halides in our tests, it told rightly whether a magnet has a net moment or is an antiferromagnet in 82 of 96, made strong magnets' net moments 14% too large on average, and gave moments to 13 of 22 that have no magnetic order. Its competing phases and elements may have used any of our builds. Put on one zero, their energies agreed within 0.13 meV per atom in nine of ten, but about one magnetic run in fifty ended in another state."}, "notes": ["The moments are spins alone, and a site's is that within a sphere whose radius is about 0.4 of its atom's shortest bond.", "A label such as Pd1 counts that element's sites, in the structure's order.", "Moments that are too large can reverse the polarisation's sign, as they do in iron.", "r²SCAN puts the magnetic metals Cr, Fe and Co too low in energy beside many of their compounds, so one that has been made can seem unstable, most of all where that element is among its competing phases.", "In our tests r²SCAN made most magnetic metals' net moments too large, a few by over half. A weak moment can be several times too large, and even a large one may not be real."], "caution": "Some of these results are doubtful; see the notes after them.", "values": {"magnetic_order": "ferromagnetic", "kind_of_order_is_decided_in_this_method": true, "net_moment_μB_per_formula_unit": 3.67, "magnetisation_T": 0.38, "site_moments_μB": {"Co": 2.38, "Pd1": 0.26, "Pd2": 0.23, "Pd3": 0.23}, "spin_polarisation_at_fermi_level_percent": -60, "list_of_orders": [{"order": "parallel spins", "energy_meV_per_magnetic_atom": 0}, {"order": "spins opposed in none of the Co–Co pairs at 3.83 Å, none at 4.71 Å and half at 7.21 Å", "energy_meV_per_magnetic_atom": 14.0}, {"order": "spins opposed in none of the Co–Co pairs at 3.83 Å, none at 4.71 Å and all at 7.21 Å", "energy_meV_per_magnetic_atom": 23}, {"order": "spins opposed in none of the Co–Co pairs at 3.83 Å, all at 4.71 Å and all at 7.21 Å", "energy_meV_per_magnetic_atom": 50}, {"order": "spins opposed in all of the Co–Co pairs at 3.83 Å, half at 4.71 Å and half at 7.21 Å", "energy_meV_per_magnetic_atom": 50}]}, "structure": {"cell": {"a": 8.601, "b": 3.831, "c": 7.716, "beta": 116.52}, "sites": [["Co", "2a", 0, 0, 0], ["Pd", "4i", 0.2466, 0, 0.8735], ["Pd", "4i", 0.2502, 0, 0.3752], ["Pd", "4i", 0.4996, 0, 0.7527], ["Cu", "2c", 0, 0, 0.5]], "relaxed_in": "r²SCAN", "starting_structure": "a calculated one from the Alexandria database"}, "ground_state": {"method": "r²SCAN", "program": "dft", "energy_above_hull_meV_per_atom": 23}, "notes_on_the_results": {"notes": ["By their coarse meshes of k-points, the list's energies can be several meV off.", "The polarisation is averaged over about 0.1 eV, and is negative since it favours the minority spin.", "This is the lowest state found from eight collinear starts. The list's distances and energies, per Co, are from rougher runs with fewer k-points, on the structure relaxed from parallel spins. With the two compared states relaxed and with the full k-points, the best other state of short period (spins opposed in none of the pairs at 3.83 Å, none at 4.71 Å and all at 7.21 Å) lies 19.6 meV per Co higher. An order that turns over less often, as with two layers up and two down, or unevenly, as with one spin in four, lies closer to parallel spins, at +12.0 meV per Co with the full k-points, but isn't counted as the best other state. The list leaves out further states, from +55 up."]}}